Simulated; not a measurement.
{"formula": "BaRh2As2", "space_group": "I4/mmm", "property": "electron–phonon coupling and superconductivity", "method": {"name": "Harmonic phonons and their coupling to the electrons by linear response in r²SCAN, without spin–orbit coupling, and then the isotropic Eliashberg equations, with an assumed μ* of 0.13, the conventional value (arXiv:cond-mat/9604124), which we take at the phonons' root mean square energy", "program": "dft", "known_error": "In our tests on 39 superconductors it gave 0.3 to 5.5 times the measured transition temperature, and typically 1.3 times, on 20 its λ was typically 1.5 times the value inferred from experiment, and a few metals that hardly superconduct, or don't, got transitions of up to 12 K."}, "notes": ["The mesh of phonons stands for a supercell 11 Å wide. The electrons' smearing of 0.4 eV, with which the phonons were calculated, can hide a weak charge-density wave. For the sums over the Fermi surface, the phonons and their coupling were interpolated onto a much denser mesh.", "Spin fluctuations are left out, and if they are strong here they would lower the transition, or remove it.", "Our own script gets the gap at 0 K, which is Δ and not 2Δ, from the isotropic transition by Mitrović's fit, the coherence length from that gap, and the penetration depth from λ and the plasma energy, as means over directions for a crystal without defects."], "caution": "Some of these results are doubtful; see the notes after them.", "structure": {"cell": {"a": 4.052, "c": 13.034}, "sites": [["Ba", "2a", 0, 0, 0], ["Rh", "4d", 0, 0.5, 0.25], ["As", "4e", 0, 0, 0.355]], "relaxed_in": "r²SCAN", "starting_structure": "a calculated one from the Materials Project"}, "values": {"electron_phonon_coupling_lambda": 0.52, "lambda_by_the_element_that_moves": {"Ba": 0.12, "Rh": 0.2, "As": 0.2}, "three_lowest_branches_share_of_lambda_percent": 32, "most_strongly_coupled_share_of_the_zone_that_gives_half_of_lambda_percent": 45, "superconducting_temperature_K": 1.1, "superconducting_temperature_at_other_mu_star_K": {"0.10": 1.9, "0.16": 0.6}, "superconducting_temperature_anisotropic_K": 1.5, "superconducting_temperature_by_mcmillans_formula_K": 1.3, "superconducting_temperature_by_allen_and_dynes_formula_K": 1.3, "superconducting_gap_meV": 0.17, "gap_spread_percent": 88, "london_penetration_depth_nm": 59, "coherence_length_nm": 380, "sommerfeld_coefficient_with_phonon_enhancement_mJ_per_K2_per_mol_of_formula_units": 11, "states_of_both_spins_at_fermi_level_per_eV_per_atom": 0.63, "plasma_energy_eV": 4.1, "root_mean_square_fermi_speed_1e6_m_per_s": 0.47, "coupling_weighted_logarithmic_mean_phonon_energy_meV": 13, "coupling_weighted_root_mean_square_phonon_energy_meV": 16, "lambda_times_mean_square_phonon_energy_meV2": 130, "phonon_energy_below_which_half_of_lambda_lies_meV": 14, "highest_phonon_energy_meV": 32}, "ground_state": {"method": "r²SCAN", "program": "dft", "energy_above_hull_meV_per_atom": 0, "magnetic_order": "none"}, "notes_on_the_results": {"notes": ["The anisotropic transition temperature is from equations that let the gap vary over the Fermi surface, and follow the density of states away from the Fermi level. At a quarter of that temperature, the middle 90% of the states at the Fermi level have gaps of 0.08 to 0.26 meV, a spread of 88% of their mean. Those gaps fall into two groups, with about 15% of the states near 0.09 and the rest near 0.23 meV.", "The isotropic gap and coherence length may be far off in a crystal with two groups of gaps.", "With an eighth of the points on the mesh for the Fermi surface, λ comes out within 1%, and the transition within 0.1 K. The full mesh's density of states is within 3% of the converged one. The phonons' own mesh wasn't refined. At q = (0.5, 0, 0.5) in the reciprocal axes of the cell that is given, where a distortion would double the primitive cell, the phonons are merely interpolated, so an instability there could be missed."]}, "run_times": {"this_property": ["r²SCAN single point, 2 runs (5 atoms): 4 s (100 k-points) and 8 s (800 k-points) on 4 vCPUs (AMD EPYC).", "r²SCAN relaxation (5 atoms, 400 k-points, 3 steps): 7 s on 4 vCPUs (AMD EPYC).", "r²SCAN DFPT electron–phonon coupling with its ground state, Boltzmann resistivity and Eliashberg equations (5 atoms, 432 k-points, 16-point q-mesh, 8,192-point fine k- and q-mesh): 39 min on 60 vCPUs (Intel Xeon).", "Together these used 39 vCPU-hours."]}}